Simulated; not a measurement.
{"formula": "CaBiO3", "space_group": "R3", "property": "Pockels effect", "method": {"name": "r²SCAN perturbation theory for χ⁽²⁾, the Raman tensors, the Born charges and the vibrations at Γ, in a clamped cell at 0 K and at low optical frequency", "program": "The DFT code, with our own scripts for combining those by Veithen, Gonze and Ghosez's formula", "known_error": "In our tests on ten bulk crystals with gaps over 1.5 eV in r²SCAN, a main entry was typically 16% from the measured one and 0.6 to 1.3 times it, but three or four times off against films of AlN and GaN, and other entries were rougher."}, "notes": ["r is in Voigt's notation, with x along a and z along c. Symmetry gives the entries that aren't listed, and all change sign in the inverted crystal.", "Each largest value is over all polarisations of the light and directions of the field. The field's sense, which isn't given, is the one that makes r positive, and its parts' signs follow that.", "A field E changes the refractive index n by −n³rE/2.", "Where a cation has a lone pair, as Pb, Bi and Sn can, r²SCAN can greatly overstate the polar distortion, as it did in PbTiO₃ and Sn₂P₂S₆.", "The tests that give the known error had no compound of Bi.", "The values leave out spin–orbit coupling.", "The remaining notes are on the crystal's structure and ground state.", "The gap in r²SCAN is typically 20 to 30% too narrow, by our tests."], "values": {"largest_r_pm_per_V": 7.35, "largest_n3r_pm_per_V": 74.8, "largest_n3r_over_the_permittivity_along_the_field_pm_per_V": 4.18, "of_the_largest_r": {"light_polarised": "at θ = 77° from z and φ = 42° from x", "field": "at θ = 71° from z and φ = 50° from x", "electrons_part_pm_per_V": 1.22, "ions_part_pm_per_V": 6.13, "clamped_permittivity_along_the_field": 17.9, "vibrations_that_give_most": [{"frequency_cm-1": 96, "part_pm_per_V": 2.32, "kinetic_energy": "92% on Bi"}, {"frequency_cm-1": 277, "part_pm_per_V": 2.08, "kinetic_energy": "87% on O and 10% on Ca"}]}, "r_pm_per_V": {"r22": -4.83, "r11": -4.56, "r33": 4.32, "r13": 2.24, "r51": 1.49, "r41": -0.2}, "electrons_parts_pm_per_V": {"r22": -2.43, "r11": -0.81, "r33": 1.38, "r13": -1.23, "r51": -1.22, "r41": 0.0}, "ions_parts_pm_per_V": {"r22": -2.4, "r11": -3.74, "r33": 2.94, "r13": 3.47, "r51": 2.71, "r41": -0.2}, "refractive_indices_for_light_polarised": {"across c": 2.167, "along c": 2.18}}, "structure": {"cell": {"a": 5.881, "c": 14.836}, "sites": [["Ca", "3a", 0, 0, 0], ["Ca", "3a", 0, 0, 0.2218], ["Bi", "3a", 0, 0, 0.5028], ["Bi", "3a", 0, 0, 0.7159], ["O", "9b", 0.0677, 0.3403, 0.7813], ["O", "9b", 0.0711, 0.6801, 0.2821]], "relaxed_in": "r²SCAN", "starting_structure": "a calculated one from the Open Quantum Materials Database"}, "ground_state": {"method": "r²SCAN", "program": "dft", "energy_above_hull_meV_per_atom": 0, "magnetic_order": "none"}, "notes_on_the_results": {"notes": ["The electrons' response keeps r²SCAN's own gap, which is about 2.3 eV on its k-mesh, though a mesh can miss the band edges. The cell is clamped, as above its acoustic resonances, so the part that a piezoelectric strain adds is left out.", "The product n³r is largest for about the same light and field as r.", "The ratio of n³r to the clamped permittivity along the field is largest for about the same light and field as r."]}, "run_times": {"this_property": ["r²SCAN DFPT Raman tensors and χ⁽²⁾ with their ground state (10 atoms, 4×4×4 k-mesh, further k-points of its own for the field's response): 69 s on 16 vCPUs (AMD EPYC).", "r²SCAN DFPT Γ-point phonons, permittivity and Born charges with their ground state (10 atoms, 100 k-points, further k-points of its own for the field's response): 48 s on 16 vCPUs (AMD EPYC).", "Together these used 31 vCPU-minutes."]}}